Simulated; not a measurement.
{"formula": "Hf2ZrRh", "space_group": "P4/mmm", "property": "plasma frequency and Fermi velocity", "method": {"name": "r²SCAN", "program": "The DFT code and BoltzTraP2 26.3.1", "known_error": "In our tests on 28 metals, its plasma frequencies missed the measured ones by 13% in the median and were mostly too high, most of all in the magnets Fe and FeSn, at 1.7 and 2.6 times the measured."}, "notes": ["BoltzTraP2 interpolated the bands from 594 irreducible k-points. The sums over the Fermi surface are at 300 K, without spin–orbit coupling. The plasma frequency is Drude's, unscreened. All electrons are taken to have one mean free path λ, which isn't calculated. Correlations that make electrons heavier are left out."], "structure": {"cell": {"a": 3.28, "c": 7.35}, "sites": [["Hf", "2g", 0, 0, 0.2827], ["Zr", "1c", 0.5, 0.5, 0], ["Rh", "1d", 0.5, 0.5, 0.5]], "relaxed_in": "r²SCAN", "starting_structure": "a calculated one from the Alexandria database"}, "values": {"plasma_frequency_eV": 4.34, "rms_fermi_velocity_1e5_m_per_s": 4.05, "resistivity_times_mean_free_path_1e-16_ohm_m2": 11.2, "lowest_plasma_frequency_eV": 4.11, "highest_plasma_frequency_eV": 4.46, "resistivity_times_mean_free_path_along_best_axis_1e-16_ohm_m2": 11.0, "resistivity_times_mean_free_path_along_worst_axis_1e-16_ohm_m2": 11.7}, "ground_state": {"method": "r²SCAN", "program": "dft", "energy_above_hull_meV_per_atom": 30, "magnetic_order": "none"}, "notes_on_the_results": {"notes": ["The plasma frequency is 4.46 eV in the ab plane and 4.11 along c, with a root mean square of 4.34. On their own k-mesh, these sums have 0.87 states per eV and atom at the Fermi level.", "The resistivity times λ is 11.0 × 10⁻¹⁶ Ω m² in the ab plane and 11.7 along c, with a harmonic mean of 11.2."]}, "run_times": {"this_property": ["r²SCAN single point with band energies, 5 runs (4 atoms, 576 k-points): from 12 s (bands at 105 k-points) to 19 s (bands at 594 k-points) on 4 vCPUs (AMD EPYC), summing to 80 s.", "BoltzTraP2, band interpolation and Boltzmann transport, 3 runs (4 atoms, 5 bands): from 4 s (105 irreducible k-points) to 5 s (594 irreducible k-points) on 4 vCPUs (AMD EPYC), summing to 13 s.", "Together these used 6.2 vCPU-minutes."]}}